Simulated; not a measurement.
{"formula": "Zr0.975Ge0.025O2", "space_group": "P2_1/c", "property": "random alloy", "of": {"alloy": "Zr1-xGexO2", "x": 0.025}, "method": {"name": "r²SCAN on a special quasirandom cell of 120 atoms, at 0 K and without the entropy of mixing; the gap is HSE06's without spin–orbit coupling, self-consistent on one k-point, plus what a dense mesh adds in the end members, and with degenerate band edges averaged", "program": "The DFT code, and icet 4.0 for the arrangement", "known_error": "In our tests on crystals other than halides to which it gave 4 to 6 eV, HSE06 missed 14 measured band gaps by 0.4 eV on average, nearly always too narrow, and 28 edges of absorption by as much, either way."}, "notes": ["A point with no name holds a band edge of an end member, and in the alloy may lie on a valley's slope.", "In our tests two codes' mixing energies differed by up to 1.3 meV per atom, which here would be 0.16 eV in the interaction parameter.", "The cell holds a single Ge atom, so it shows an isolated impurity and no clusters.", "The distances are means over each shared site's 7 nearest atoms.", "The formation energy is relative to ω-Zr (lower in r²SCAN than its usual form), diamond Ge and O₂ molecules.", "Coordinates of k are in the reciprocal axes of the conventional cell."], "structure": {"cell": {"a": 5.149, "b": 5.201, "c": 5.346, "beta": 99.2}, "sites": [[{"Zr": 0.975, "Ge": 0.025}, "4e", 0.225, 0.0415, 0.2901], ["O", "4e", 0.0503, 0.7439, 0.5276], ["O", "4e", 0.4337, 0.1748, 0.6483]], "relaxed_in": "r²SCAN", "starting_structure": "one between the relaxed ZrO2 and GeO2, both begun in the structure of ZrO2, which is a measured one from the Crystallography Open Database"}, "values": {"band_gap_eV": 5.1, "band_gap_with_spin_orbit_eV": 5.1, "gap_type": "indirect", "valence_top_at": "Γ", "conduction_bottom_at": "zone-boundary point k = (0.5, 0, 0)", "least_direct_gap_eV": 5.16, "gaps_to_the_conduction_edge_at_other_points_eV": {"near k = (0.45, 0, 0.14)": 5.11}, "bowing_at_this_x_eV": null, "end_members_gaps_in_this_structure_eV": {"ZrO2": 5.21}, "mixing_energy_meV_per_atom": 9.3, "interaction_parameter_eV_per_shared_site": 1.149, "formation_energy_eV_per_atom": -3.684, "density_g_per_cm3": 5.77, "volume_Å3_per_atom": 11.78, "volume_above_vegards_law_percent": 0.3, "mean_nearest_neighbour_distances_Å": {"Zr–O": 2.16, "Ge–O": 2.09}}, "ground_state": {"method": "r²SCAN", "program": "dft", "energy_above_hull_meV_per_atom": 11}, "notes_on_the_results": {"notes": ["The bowing has no value, since the end members' structures differ too much. Taken as they stand, the gaps would give 6.68 eV.", "That figure is of the gap from Γ to zone-boundary point k = (0.5, 0, 0), which is 5.21 eV in ZrO2 and 7.26 in GeO2.", "In the form that it relaxes to, GeO2 has a gap of 3.98 eV.", "GeO2 relaxes far from this structure, into space group Pbcn, and the mixing energy and Vegard's law are taken from that form.", "The structure is the supercell's average, in ZrO2's symmetry, and the atoms lie up to 0.37 Å from its sites. A learned potential took the relaxation's first steps, and DFT finished it."]}, "run_times": {"this_property": ["r²SCAN single point, 3 runs (12 atoms): from 8 s (80 k-points) to 20 s (280 k-points) on 4 vCPUs, summing to 39 s.", "r²SCAN relaxation (12 atoms, 72 k-points, 5 steps): 11 s on 4 vCPUs (Intel Xeon).", "r²SCAN single point with band energies (12 atoms, 72 k-points, bands at 148 k-points): 6 s on 16 vCPUs (Intel Xeon).", "r²SCAN single point with band energies, 2 runs (12 atoms, 72 k-points): 5 s (bands at 31 k-points) and 10 s (bands at 10 k-points) on 4 vCPUs (Intel Xeon).", "The learned potential PET-MAD, first guess at the structure, which DFT may not use (12 atoms): 18 s on 4 vCPUs (AMD EPYC).", "r²SCAN single point, 3 runs (12 atoms): from 11 s (80 k-points) to 15 s (80 k-points, spin-polarised) on 4 vCPUs (Intel Xeon), summing to 40 s.", "r²SCAN relaxation, 4 runs (12 atoms): from 9 s (48 k-points, 2 steps) to 14 s (90 k-points, 10 steps) on 4 vCPUs (Intel Xeon), summing to 47 s.", "r²SCAN relaxation, 2 runs: 7 s (12 atoms, 360 k-points, 2 steps) and 2.6 min (120 atoms, 2×2×2 k-mesh, 6 steps) on 16 vCPUs (Intel Xeon).", "r²SCAN single point with band energies, 2 runs: 4 s (12 atoms, 90 k-points, bands at 180 k-points) and 12 s (120 atoms, 1 k-point, bands at 3 k-points) on 16 vCPUs (AMD EPYC).", "r²SCAN single point with band energies, 3 runs (12 atoms): from 6 s (10 k-points, bands at 4 k-points) to 13 s (90 k-points, bands at 5 k-points) on 4 vCPUs (Intel Xeon), summing to 26 s.", "The learned potential PET-MAD, relaxations of the shaken end members, with the choice of their supercell (120 atoms): 64 s on 4 vCPUs (AMD EPYC).", "HSE06 single point with band energies, 4 runs (12 atoms, bands at 4 k-points): from 9 s (40 k-points) to 30 s (90 k-points) on 16 vCPUs (Intel Xeon), summing to 71 s.", "icet and the learned potential PET-MAD, search for a special quasirandom structure, and its relaxation to start DFT from (120 atoms): 49 s on 4 vCPUs (Intel Xeon).", "r²SCAN+SOC single point with band energies, 2 runs (12 atoms, 10 k-points, bands at 4 k-points): 14 to 16 s each on 4 vCPUs (Intel Xeon).", "HSE06 single point with unfolded bands (120 atoms, 1 k-point, bands at 3 k-points): 14 min on 16 vCPUs (AMD EPYC).", "Together these used 5.3 vCPU-hours.", "Its runs, timed or not, include those on its pure end members."]}}